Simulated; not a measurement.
{"material": "amorphous Ta₄₃Si₂₅Zr₁₉Al₁₃ oxide", "family": "amorphous high-κ oxides", "design": {"base": "Ta", "second": "Si", "second_percent": 25, "third": "Al", "third_percent": 13, "fourth": "Zr", "fourth_percent": 19, "nitrogen": 0}, "nominal_atomic_percent": {"Al": 4.13, "O": 68.25, "Si": 7.94, "Ta": 13.65, "Zr": 6.03}, "method": "The learned potential PET-MAD-S 1.6 cooled 6 melts of about 101 atoms (starting temperature 4100 to 4400 K) at 89 to 96 K/ps, with its pressure corrected to DFT's, to 45% of their starting temperature, and then to 300 K in a few ps. r²SCAN+rVV10 then relaxed each glass's atoms and volume at 0 K. Springs kept the hot anions from pairing. So fast a quench leaves more disorder than a real glass has, and the composition may really crystallise or unmix. VASP then calculated the cells in r²SCAN+rVV10 at one k-point, without spin. A cell counts as relaxed if no force is over 0.15 eV/Å. A learned potential proposes how the ions follow a strain or a field, and directions in which it slides are pinned. That can leave one cell's modulus a fifth too high. The moduli are Voigt's averages, an upper bound. Neighbours are counted within 1.32 times the cation's usual distance to its three nearest anions, and their means are over the cations. The mean bond length averages each kind of bond's median. The formation energy is from the elements' crystals and molecules, whose runs had their own cutoff and k-meshes, with no correction. The electrons' responses are plain r²SCAN's. The spectrum is of independent electrons on a finer mesh, with the empty bands raised by HSE06's shift. Tauc's line is fitted where α is 30,000 to 200,000 per cm, and no gap is given where it ends well below the cells' lowest transitions. The index is at 633 nm, from ε∞ in a finite field, with that spectrum's dispersion.", "check_against_measurements": {"summary": "Against measurements on dense films and bulk glasses of oxides and oxynitrides, this method's mean error, and its root-mean-square error in a change, were: density 1% low and 5% (45 cases); Young's modulus 18% low and 21% (29 cases); index 1% high and 3% (34 cases); dielectric constant κ 3% low and 37% (76 cases); Tauc gap 13% low and 23% (31 cases, and 1 with no value). Over amorphous materials of all sorts, they were 1% high and 2% for 50 bond lengths, and 1% high and 13% for 53 coordination numbers. No formation energy or thermal conductivity was compared.", "properties": {"density": {"bar": "met", "least_change_taken_as_resolved": "12%"}, "Young's modulus": {"bar": "missed, with an error in a change of 21% (23% among films), against a bar of 11% and 64% for predicting no change", "least_change_taken_as_resolved": "26%"}, "refractive index": {"bar": "missed, with an error in a change of 4.1% among films, against a bar of 3.5% and 19% for predicting no change", "least_change_taken_as_resolved": "7%"}, "dielectric constant κ": {"bar": "missed, with an error in a change of 37% (45% among films), against a bar of 15% and 90% for predicting no change", "least_change_taken_as_resolved": "57%"}, "Tauc gap": {"bar": "missed, with an error in a change of 23%, against a bar of 9% and 39% for predicting no change", "least_change_taken_as_resolved": "26%"}, "mean bond length": {"bar": "missed, with an error in a change of 2.7% among films, against a bar of 2% and 22% for predicting no change", "least_change_taken_as_resolved": "4%"}, "mean coordination number": {"bar": "missed, with an error in a change of 13% (15% among films), against a bar of 10% and 69% for predicting no change", "least_change_taken_as_resolved": "17%"}}}, "density_g_per_cm3": {"mean": 5.377, "standard_error": 0.058, "cells": 6}, "youngs_modulus_gpa": {"mean": 82.581, "standard_error": 5.493, "cells": 6}, "refractive_index": {"mean": 1.898, "standard_error": 0.009, "cells": 4}, "static_dielectric_constant": {"mean": 12.215, "standard_error": 0.248, "cells": 4}, "tauc_gap_ev": {"mean": 4.939, "standard_error": 0.101, "cells": 4}, "mean_coordination": {"mean": 5.068, "standard_error": 0.051, "cells": 6}, "mean_bond_length_angstrom": {"mean": 1.903, "standard_error": 0.007, "cells": 6}, "formation_energy_ev_per_atom": {"mean": -3.118, "standard_error": 0.006, "cells": 6}, "reuss_lower_bound_on_youngs_modulus_gpa": 67.662, "neighbours": {"Al": {"O": {"number": 4.32, "median_distance_angstrom": 1.778}}, "O": {"Al": {"number": 0.262, "median_distance_angstrom": 1.778}, "Si": {"number": 0.47, "median_distance_angstrom": 1.623}, "Ta": {"number": 1.099, "median_distance_angstrom": 1.945}, "Zr": {"number": 0.525, "median_distance_angstrom": 2.125}}, "Si": {"O": {"number": 4.042, "median_distance_angstrom": 1.623}}, "Ta": {"O": {"number": 5.47, "median_distance_angstrom": 1.945}}, "Zr": {"O": {"number": 6.028, "median_distance_angstrom": 2.125}}}, "spectrum": {"note": "Near and below the gap it includes the defect states that so fast a quench leaves.", "photon_energy_ev": [3.9, 4.4, 4.9, 5.4, 5.9, 6.4, 6.9, 7.4, 7.9], "epsilon_2": [0.0, 0.0, 0.028, 0.34, 1.325, 2.62, 3.642, 3.839, 3.705]}, "notes_on_the_results": {"remarks": ["HSE06's highest filled and lowest empty levels at Γ, which may be a defect's, lie 4.92, 4.67, 4.81, 4.86 eV apart in the cells. It puts the six levels on each side of the gap 1.11 eV further apart, on average, than r²SCAN does.", "Tauc's line is fitted to the cells' mean r²SCAN spectrum of independent electrons, raised by that much, where α is 30,000 to 200,000 cm⁻¹. α first reaches 10,000 cm⁻¹ at 5.10 eV and 100,000 cm⁻¹ at 5.70 eV.", "The cells' own indices are 1.893, 1.915, 1.908, 1.875, and those cells' mean density is 5.405 g/cm³."]}, "run_times": ["melt and quench on the learned potential PET-MAD-S 1.6 (with VASP's single points, to correct its pressure), 6 runs (100 to 101 atoms): 5,637 to 5,931 s each on 4 vCPUs (AMD EPYC).", "r²SCAN+rVV10 relaxation in VASP, 6 runs (100 to 101 atoms): 244 to 1,540 s each on 16 vCPUs (Intel Xeon).", "r²SCAN response to a field in VASP, 4 runs (100 to 101 atoms): 939 to 2,658 s each on 16 vCPUs (AMD EPYC, Intel Xeon).", "r²SCAN+rVV10 force constants in VASP, 4 runs (100 to 101 atoms): 423 to 735 s each on 16 vCPUs (AMD EPYC, Intel Xeon).", "r²SCAN+rVV10 elastic constants in VASP, 6 runs (100 to 101 atoms): 638 to 1,479 s each on 16 vCPUs (AMD EPYC, Intel Xeon).", "HSE06 levels in VASP, 4 runs (100 to 101 atoms): 164 to 193 s each on 16 vCPUs (AMD EPYC, Intel Xeon).", "r²SCAN optical spectrum in VASP, 4 runs (100 to 101 atoms): 430 to 681 s each on 16 vCPUs (AMD EPYC, Intel Xeon)."]}